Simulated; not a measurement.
{"formula": "Zr6AgBi", "space_group": "Fmmm", "property": "relaxed structure and formation energy", "method": {"name": "r²SCAN", "program": "our DFT code", "known_error": "On alloys and other crystals with few anions or none in our tests, it missed measured formation enthalpies by 0.05 eV per atom and volumes by 1.5% on average. Its competing phases and elements may have used any of our builds. Put on one zero, their energies agreed within 0.13 meV per atom in nine of ten, but about one magnetic run in fifty ended in another state."}, "notes": ["The values with spin–orbit coupling rest on a further run, with no atom moved. All the others leave it out. In our tests on six compounds, our DFT code and VASP differed by 0.01 eV per atom on average in the coupling's effect on the formation energy.", "The hull is built from a list of measured and predicted phases of these elements, in the same method. Most of those were relaxed by a learned potential and then loosely by DFT, which in a few left the potential's cell as it was.", "In our tests the cohesive energies of 22 transition metals missed by 0.4 eV per atom on average, and a compound carries its elements' errors in proportion.", "Without spin–orbit coupling, which lowers free atoms of Tl, Pb, Bi and Po, the cohesive energy is too high.", "The states at the Fermi level are averaged over about 0.1 eV.", "A label such as Zr1 counts that element's sites, in the structure's order.", "The formation energy is relative to ω-Zr (lower in r²SCAN than its usual form), fcc Ag and rhombohedral Bi.", "Our list of phases has no other structure of this formula, so none was compared."], "structure": {"cell": {"a": 6.729, "b": 7.866, "c": 13.608}, "sites": [["Zr", "8i", 0, 0, 0.2487], ["Zr", "16j", 0.25, 0.25, 0.1244], ["Ag", "4a", 0, 0, 0], ["Bi", "4b", 0, 0, 0.5]], "relaxed_in": "r²SCAN", "before_relaxation": {"source": "a calculated one from the Alexandria database", "space_group": "Fmmm", "cell": {"a": 6.703, "b": 7.938, "c": 13.629}, "sites": [["Zr", "8i", 0, 0, 0.2487], ["Zr", "16j", 0.25, 0.25, 0.1249], ["Ag", "4a", 0, 0, 0], ["Bi", "4b", 0, 0, 0.5]]}}, "values": {"formation_energy_eV_per_atom": -0.118, "energy_above_hull_meV_per_atom": 81, "cohesive_energy_eV_per_atom": 5.03, "band_gap_eV": 0.0, "states_at_fermi_level_per_eV_per_atom": 0.98, "unenhanced_sommerfeld_coefficient_mJ_per_K2_per_mol_of_atoms": 2.31, "density_g_per_cm3": 7.97, "volume_Å3_per_atom": 22.51, "magnetic_order": "none", "formation_energy_with_spin_orbit_eV_per_atom": -0.106, "band_gap_with_spin_orbit_eV": 0.0, "states_at_fermi_level_with_spin_orbit_per_eV_per_atom": 0.97, "dimensions_of_bonding": 3, "is_polar": false, "nearest_neighbours_Å": {"Zr–Ag": 3.09, "Zr–Bi": 3.09, "Zr–Zr": 3.09}, "neighbours": {"Zr1": "10 Zr (4 at 3.09, 4 at 3.11 and 2 at 3.36 Å), 1 Ag at 3.38 Å and 1 Bi at 3.42 Å [cuboctahedron]", "Zr2": "8 Zr at 3.09 to 3.42 Å, 2 Ag at 3.09 Å and 2 Bi at 3.09 Å [cuboctahedron]", "Ag": "10 Zr (8 at 3.09 and 2 at 3.38 Å) and 2 Bi at 3.36 Å [cuboctahedron]", "Bi": "10 Zr (8 at 3.09 and 2 at 3.42 Å) and 2 Ag at 3.36 Å [cuboctahedron]"}, "lowest_mixture_of_other_formulas": [{"formula": "Zr3Bi", "space_group": "I-4", "share_of_atoms": 0.5, "formation_energy_eV_per_atom": -0.324, "structure_is_from": "the Materials Project"}, {"formula": "Zr2Ag", "space_group": "I4/mmm", "share_of_atoms": 0.375, "formation_energy_eV_per_atom": -0.097, "structure_is_from": "the Materials Project"}, {"formula": "Zr", "share_of_atoms": 0.125}], "energy_above_that_mixture_meV_per_atom": 81}, "notes_on_the_results": {"notes": ["DFT reaches this structure both by itself and after a learned potential has taken the relaxation's first steps. No distortion of lower symmetry was looked for, except any that an order of spins or orbitals brings, so the crystal may be unstable against one.", "No lower state came from starting with parallel or opposed spins."]}, "run_times": {"relaxation_and_ground_state": ["The learned potential PET-MAD, first guess at the structure, which DFT may not use (8 atoms): 11 s on 4 vCPUs (AMD EPYC).", "Our DFT code, r²SCAN single point, 16 runs (8 atoms): from 10 s (189 k-points, light settings) to 30 s (189 k-points, spin-polarised, light settings) on 4 vCPUs (AMD EPYC), summing to 5.5 min.", "Our DFT code, r²SCAN single point, 2 runs (16 atoms, 96 k-points, spin-polarised, light settings): 13 to 14 s each on 16 vCPUs (AMD EPYC).", "Our DFT code, r²SCAN relaxation (8 atoms, 243 k-points, 8 steps): 13 s on 16 vCPUs (AMD EPYC).", "Our DFT code, r²SCAN relaxation (8 atoms, 96 k-points, 3 steps): 11 s on 4 vCPUs (AMD EPYC).", "Our DFT code, r²SCAN single point with band energies (8 atoms, 256 k-points, bands at 220 k-points): 12 s on 16 vCPUs (AMD EPYC).", "Our DFT code, r²SCAN single point with density of states (8 atoms, 135 k-points, 1,080-point k-mesh for the density of states): 11 s on 16 vCPUs (AMD EPYC).", "Our DFT code, r²SCAN+SOC single point with density of states (8 atoms, 135 k-points, 1,080-point k-mesh for the density of states): 25 s on 16 vCPUs (AMD EPYC).", "Together these used 47 vCPU-minutes."]}}